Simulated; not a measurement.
{"material": "amorphous As₂₈S₅₁Se₂₁", "nominal_atomic_percent": {"As": 28.0, "S": 51.0, "Se": 21.0}, "how_its_cells_were_made": "A learned potential (a NEP) cooled 6 melts of about 100 atoms (starting temperature 1200 K) at 0.7 K/ps, under 0.3 GPa, and another, PET-MAD, annealed them. VASP, in r²SCAN+rVV10 without spin, then relaxed each glass's atoms and volume at 0 K. The melts were cooled under a load, which was chosen to bring six trial glasses near their measured densities. So fast a quench leaves more disorder than a real glass has, and the composition may really crystallise or unmix.", "cell": "Number 6 of 6. One cell's values scatter about the glass's.", "atoms_in_the_cell": {"As": 28, "S": 51, "Se": 21}, "structure": {"method": "A learned potential's quench, last relaxed in r²SCAN+rVV10 by our DFT code.", "cubic_cell_side_angstrom": 13.964, "positions_angstrom": {"As": [[12.29, 11.38, 11.74], [1.87, 0.74, 12.67], [4.76, 4.5, 7.05], [11.43, 3.97, 3.81], [9.16, 6.71, 4.21], [10.77, 7.78, 7.16], [6.05, 4.96, 3.67], [10.51, 7.93, 11.75], [6.45, 7.63, 1.71], [9.48, 9.13, 1.58], [9.6, 5.69, 13.71], [2.38, 6.84, 11.63], [3.32, 7.35, 1.09], [8.59, 0.78, 9.52], [3.71, 9.15, 6.31], [7.41, 12.25, 6.12], [6.25, 10.87, 12.24], [12.53, 12.33, 6.72], [11.18, 1.58, 11.54], [7.57, 1.49, 12.63], [8.88, 12.59, 0.56], [8.42, 9.84, 8.03], [6.72, 13.89, 3.3], [4.89, 8.3, 9.56], [0.54, 10.79, 9.09], [3.69, 12.52, 10.59], [12.57, 0.01, 3.82], [5.56, 2.16, 1.39]], "S": [[7.89, 1.33, 7.41], [5.58, 11.37, 5.0], [6.47, 3.94, 5.65], [1.56, 8.28, 0.17], [1.74, 12.44, 7.92], [3.19, 0.74, 10.8], [13.87, 4.83, 9.48], [4.47, 3.72, 2.61], [0.96, 1.83, 8.0], [1.33, 5.34, 2.61], [10.42, 2.43, 5.14], [3.99, 12.63, 5.34], [12.36, 3.45, 12.16], [3.35, 8.89, 11.09], [11.84, 11.92, 4.64], [12.52, 8.13, 10.59], [7.57, 1.84, 2.44], [7.59, 9.25, 2.8], [9.44, 4.74, 3.06], [10.81, 0.58, 2.56], [3.29, 13.49, 13.91], [4.4, 6.43, 4.25], [12.06, 1.37, 5.72], [8.54, 13.23, 4.44], [0.15, 3.6, 11.1], [13.39, 9.37, 11.97], [9.92, 11.27, 9.14], [4.92, 9.0, 0.78], [2.17, 8.16, 7.69], [4.78, 10.07, 8.06], [0.13, 4.47, 1.05], [1.45, 12.52, 2.99], [4.26, 2.46, 8.0], [9.16, 7.85, 8.8], [10.34, 12.71, 7.83], [11.36, 7.15, 13.72], [7.09, 2.15, 10.55], [2.61, 2.7, 13.63], [2.65, 1.95, 6.82], [0.91, 12.54, 6.11], [10.13, 5.89, 6.08], [3.16, 5.36, 10.04], [10.2, 11.26, 1.87], [5.95, 12.66, 10.88], [9.66, 2.4, 13.03], [6.3, 5.14, 8.6], [6.31, 0.08, 7.05], [13.56, 12.54, 10.21], [12.97, 10.27, 7.53], [13.44, 10.81, 1.3], [1.08, 2.67, 1.08]], "Se": [[1.62, 10.53, 1.66], [10.42, 2.34, 9.38], [11.93, 2.4, 1.97], [13.5, 3.48, 7.71], [0.58, 7.32, 3.07], [3.84, 5.85, 13.23], [6.89, 9.05, 10.71], [9.62, 9.51, 5.93], [9.57, 5.75, 11.28], [2.95, 11.64, 12.78], [3.39, 13.41, 3.31], [5.43, 7.45, 5.97], [5.25, 4.76, 10.51], [10.96, 8.06, 3.27], [6.49, 3.45, 13.55], [7.66, 7.24, 13.6], [8.63, 11.2, 12.54], [13.56, 7.05, 5.24], [6.64, 12.39, 1.39], [1.36, 6.4, 6.63], [13.22, 12.42, 13.74]]}}, "density": {"method": "The volume that VASP's r²SCAN+rVV10 gave after the learned potential's quench.", "known_error": "It was about 4% under the measured density in 32 chalcogenide glasses and films.", "g_per_cm3": 3.29}, "thermal_conductivity": {"method": "Calculated by the harmonic theory of Allen and Feldman, in r²SCAN+rVV10 without spin, by our plane-wave PAW DFT code. That relaxed the cell's atoms again at its volume, to 0.003 eV/Å, and found its force constants by perturbation theory, at 300 eV and Γ. They were interpolated to 4×4×4 wavevectors. The long-ranged forces of the Born charges are left out in this cell, where the filled and empty levels at that k-point, which may be a defect's, lie within 0.5 eV, and the levels there are smeared by 0.05 eV. A mode's diffusivity sums its couplings to the others by the heat flux, and we gave that sum's delta function a Gaussian's standard deviation of 0.5 meV, which is four spacings of the lower half of the modes. The modes have Bose–Einstein statistics, and the structure is frozen at every temperature. Anharmonicity, the long free paths of sound waves, any electrons' heat and a film's interfaces are left out.", "known_error": "It usually reads low, and it failed its check on changes. For about 35 chalcogenide glasses and films at room temperature, it gave a median of about 0.75 of the measured value, and 0.6 to 1.15 for eight in ten. Most bulk selenides read about 0.7, as did Ge₂Sb₂Te₅, the best-measured film, while one laboratory's films and two Te-rich glasses mostly read high. It followed the changes among bulk Ge–Ga–Se glasses, but among like tellurides it did worse than assuming none. Other temperatures are unchecked, and many such glasses soften or crystallise below 600 K.", "cautions": ["Some of these results are doubtful; see the notes after them."], "at_300_k_w_per_m_k": 0.161, "along_x_y_and_z_at_300_k_w_per_m_k": [0.138, 0.149, 0.197], "by_temperature_w_per_m_k": {"100 K": 0.144, "150 K": 0.153, "200 K": 0.158, "250 K": 0.16, "300 K": 0.161, "400 K": 0.162, "500 K": 0.163, "600 K": 0.163}, "notes_on_the_results": {"cautions": ["In this cell, some interpolated modes away from Γ are imaginary, and are left out."]}}, "run_times": ["r²SCAN+rVV10 relaxation, perturbation theory and Allen–Feldman sums in our DFT code (100 atoms): 753 s on 16 vCPUs (AMD EPYC)."]}